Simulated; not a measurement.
{"formula": "Ga1.75Sb0.25O3", "space_group": "C2/m", "property": "random alloy", "of": {"alloy": "(Ga1-xSbx)2O3", "x": 0.125}, "method": {"name": "r²SCAN on a special quasirandom cell of 120 atoms, at 0 K and without the entropy of mixing; the gap is HSE06's without spin–orbit coupling, self-consistent on one k-point, plus what a dense mesh adds in the end members, and with degenerate band edges averaged", "program": "The DFT code, and icet 4.0 for the arrangement", "known_error": "In our tests on 31 oxides and halides of Zn, Cd, Ga, In, Ge, Sn or Sb, HSE06's gap was nearly always narrower than the measured one, by 0.55 eV on average."}, "notes": ["The distances are means over each shared site's 4 or 6 nearest atoms in the structure that is given, and leave out any bond that the cell has formed since.", "Sb is spread evenly over 2 kinds of site, though real atoms may prefer one.", "The formation energy is relative to α-Ga, rhombohedral Sb and O₂ molecules.", "Coordinates of k are in the reciprocal axes of the conventional cell."], "caution": "Some of these results are doubtful; see the notes after them.", "values": {"band_gap_eV": 2.51, "band_gap_with_spin_orbit_eV": 2.51, "gap_type": null, "bowing_at_this_x_eV": null, "end_members_gaps_in_this_structure_eV": {"Ga2O3": 4.18}, "mixing_energy_meV_per_atom": 65.7, "interaction_parameter_eV_per_shared_site": 1.501, "formation_energy_eV_per_atom": -1.907, "density_g_per_cm3": 5.98, "volume_Å3_per_atom": 11.14, "volume_above_vegards_law_percent": 0.1, "mean_lengths_of_the_given_structures_bonds_Å": {"Ga–O": 1.96, "Sb–O": 2.24}}, "structure": {"cell": {"a": 12.479, "b": 3.134, "c": 5.88, "beta": 104.38}, "sites": [[{"Ga": 0.875, "Sb": 0.125}, "4i", 0.0886, 0, 0.2873], [{"Ga": 0.875, "Sb": 0.125}, "4i", 0.3415, 0, 0.1945], ["O", "4i", 0.1612, 0, 0.6006], ["O", "4i", 0.1759, 0, 0.063], ["O", "4i", 0.4965, 0, 0.7584]], "relaxed_in": "r²SCAN", "starting_structure": "one between the relaxed Ga2O3 and Sb2O3, both begun in the structure of Ga2O3, which is a measured one from the Crystallography Open Database"}, "ground_state": {"method": "r²SCAN", "program": "dft", "energy_above_hull_meV_per_atom": 96}, "notes_on_the_results": {"notes": ["The cell didn't keep the structure that is given, since its atoms moved up to 1.1 Å from their sites, so its values are those of a distorted form.", "The valence top has only 10% of its weight near k = (1, 0.1, −0.5). So the gap is neither direct nor indirect, and may be that of an impurity level within Ga2O3's gap.", "The bowing has no value, since the end members' structures differ too much. Taken as they stand, the gaps would give 13.98 eV.", "That figure is of the gap from near k = (1, 0.1, −0.5) to Γ, which is 4.18 eV in Ga2O3 and 3.03 in Sb2O3.", "In the form that it relaxes to, Sb2O3 has a gap of 1.61 eV.", "Sb2O3 keeps this space group, but differs much from Ga2O3 in its atoms' places or its cell's shape, and the mixing energy and Vegard's law are taken from that form.", "By a learned potential, Sb2O3 would distort in this structure and gain 1 meV per atom. Its energy and volume leave that out, while the alloy's cell was free to distort, so the mixing energy may be too low, and the departure from Vegard's law may be the distortion's.", "Among measured and predicted phases the hull is of Ga2O3 (C2/m) and Ga4Sb2O9 (Pbam), and lies 30 meV per atom below those end members.", "The structure is the supercell's average, in Ga2O3's symmetry, and the atoms lie up to 1.06 Å from its sites. A learned potential took the relaxation's first steps, and DFT finished it."]}, "run_times": {"this_property": ["r²SCAN single point, 3 runs (10 atoms): from 6 s (96 k-points) to 21 s (96 k-points, spin-polarised) on 4 vCPUs, summing to 39 s.", "r²SCAN relaxation (10 atoms, 96 k-points, 6 steps): 25 s on 4 vCPUs (Intel Xeon).", "r²SCAN single point with band energies, 3 runs (10 atoms, 96 k-points): from 13 s (bands at 34 k-points) to 35 s (bands at 179 k-points) on 4 vCPUs (Intel Xeon), summing to 63 s.", "The learned potential PET-MAD, first guess at the structure, which DFT may not use (10 atoms): 22 s on 4 vCPUs (AMD EPYC).", "r²SCAN single point, 3 runs (10 atoms): from 9 s (60 k-points, spin-polarised) to 11 s (96 k-points) on 4 vCPUs (AMD EPYC), summing to 31 s.", "r²SCAN relaxation, 4 runs (10 atoms): from 8 s (60 k-points, 2 steps) to 33 s (60 k-points, 17 steps) on 4 vCPUs (AMD EPYC), summing to 62 s.", "r²SCAN relaxation, 4 runs: from 7 s (10 atoms, 288 k-points, 2 steps) to 1.8 min (120 atoms, 2×2×2 k-mesh, 12 steps) on 16 vCPUs (AMD EPYC), summing to 2.3 min.", "r²SCAN single point with band energies, 2 runs: 8 s (10 atoms, 64 k-points, bands at 148 k-points) and 79 s (120 atoms, 1 k-point, bands at 13 k-points) on 16 vCPUs (AMD EPYC).", "r²SCAN single point with band energies, 4 runs (10 atoms): from 6 s (12 k-points, bands at 9 k-points) to 17 s (64 k-points, bands at 105 k-points) on 4 vCPUs (AMD EPYC), summing to 40 s.", "The learned potential PET-MAD, relaxations of the shaken end members, with the choice of their supercell (120 atoms): 6.6 min on 4 vCPUs (AMD EPYC).", "HSE06 single point with band energies, 4 runs (10 atoms, bands at 9 k-points): from 15 s (72 k-points) to 24 s (96 k-points) on 16 vCPUs (AMD EPYC), summing to 74 s.", "icet and the learned potential PET-MAD, search for a special quasirandom structure, and its relaxation to start DFT from (120 atoms): 3.9 min on 4 vCPUs (AMD EPYC).", "r²SCAN+SOC single point with band energies, 2 runs (10 atoms, 12 k-points, bands at 9 k-points): 11 to 15 s each on 4 vCPUs (AMD EPYC).", "HSE06 single point with unfolded bands (120 atoms, 1 k-point, bands at 7 k-points): 47 min on 16 vCPUs (AMD EPYC).", "Together these used 15 vCPU-hours.", "Its runs, timed or not, include those on its pure end members."]}}